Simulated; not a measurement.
{"formula": "Sr4SnTe5", "space_group": "I4/mmm", "property": "Seebeck coefficient against doping and temperature", "of": {"carriers": "electrons"}, "method": {"name": "Boltzmann equation at a constant relaxation time, on HSE06's bands with spin–orbit coupling, as our own script fitted them to its levels and r²SCAN's", "program": "The DFT code and BoltzTraP2 26.3.1", "known_error": "In our tests on 16 doped crystals with gaps under 1 eV in r²SCAN, it missed 66 measured coefficients by 20 μV/K in the median, and nine in ten by under 70. Our checks add no k-points between the lines that a note describes, so a value can occasionally be off by several times what they show, above all where many bands cross near an edge, as in a supercell."}, "notes": ["Each mass is that of one parabolic band with as many electrons and the same conductivity or Seebeck coefficient.", "While one sign of carrier conducts, the coefficient depends on how the relaxation time changes with energy, and not on its length. The second set of values has scattering in proportion to the density of states, which in doped crystals missed measurements by more, nearly always falling short, and sometimes had the wrong sign.", "Doping only moves the Fermi level in the static crystal's bands, which is crude at 10²¹ per cm³. Phonon drag and polarons are left out, and whether the crystal can be so doped or so heated isn't calculated.", "The remaining notes are on the crystal's structure and ground state.", "Without spin–orbit coupling, a narrow gap in r²SCAN+rVV10 of a compound of Sb, Te, Hg or Tl can be too wide as well as too narrow.", "With spin–orbit coupling a gap in r²SCAN+rVV10 is usually too narrow, so it needn't be nearer the real one than the gap without."], "caution": "Some of these results are doubtful; see the notes after them.", "structure": {"cell": {"a": 4.669, "c": 33.121}, "sites": [["Sr", "4e", 0, 0, 0.1994], ["Sr", "4e", 0, 0, 0.4011], ["Sn", "2a", 0, 0, 0], ["Te", "2b", 0, 0, 0.5], ["Te", "4e", 0, 0, 0.0978], ["Te", "4e", 0, 0, 0.3002]], "relaxed_in": "r²SCAN+rVV10", "starting_structure": "a calculated one from the Alexandria database"}, "values": {"net_doping_per_cm3": [1e+18, 1e+19, 1e+20, 1e+21], "seebeck_coefficient_microvolt_per_K": {"300 K": [-395, -198, -56, -34], "600 K": [-477, -282, -125, -55], "900 K": [-544, -353, -185, -73]}, "seebeck_coefficient_with_scattering_by_density_of_states_microvolt_per_K": {"300 K": [-378, -180, -16, -29], "600 K": [-435, -237, -59, -46], "900 K": [-476, -284, -104, -55]}, "seebeck_coefficient_by_axis_microvolt_per_K": {"a": {"300 K": [-395, -198, -56, -34], "600 K": [-477, -282, -125, -55], "900 K": [-544, -353, -185, -73]}, "c": {"300 K": [null, null, null, null], "600 K": [null, null, null, null], "900 K": [null, null, null, null]}}, "conductivity_over_relaxation_time_1e18_per_ohm_m_s": {"300 K": [0.17, 1.7, 12, 110], "600 K": [0.14, 1.4, 12, 110], "900 K": [0.13, 1.3, 12, 110]}, "conductivity_over_relaxation_time_by_axis_1e18_per_ohm_m_s": {"a": {"300 K": [0.26, 2.5, 18, 160], "600 K": [0.22, 2.1, 18, 160], "900 K": [0.19, 1.9, 17, 160]}, "c": {"300 K": [null, null, null, null], "600 K": [null, null, null, null], "900 K": [null, null, null, null]}}, "undoped_seebeck_coefficient_microvolt_per_K": {"600 K": 13, "900 K": -20}, "undoped_seebeck_coefficient_with_scattering_by_density_of_states_microvolt_per_K": {"600 K": 49, "900 K": 37}, "undoped_seebeck_coefficient_by_axis_microvolt_per_K": {"a": {"600 K": 13, "900 K": -20}, "c": {"600 K": null, "900 K": null}}, "undoped_conductivity_over_relaxation_time_1e18_per_ohm_m_s": {"600 K": 0.00029, "900 K": 0.014}, "undoped_conductivity_over_relaxation_time_by_axis_1e18_per_ohm_m_s": {"a": {"600 K": 0.00044, "900 K": 0.021}, "c": {"600 K": null, "900 K": null}}, "undoped_carriers_of_each_sign_per_cm3": {"600 K": 980000000000000.0, "900 K": 5.6e+16}, "fermi_level_above_the_conduction_band_bottom_eV": {"300 K": [-0.07, 0.0, 0.14, 0.5], "600 K": [-0.18, -0.05, 0.12, 0.49], "900 K": [-0.31, -0.13, 0.09, 0.48]}, "conductivity_mass_in_electron_masses": {"300 K": [0.17, 0.17, 0.23, 0.26], "600 K": [0.19, 0.2, 0.24, 0.26], "900 K": [0.22, 0.22, 0.24, 0.27]}, "seebeck_mass_in_electron_masses": {"300 K": [0.46, 0.44, 0.41, 1.1], "600 K": [0.44, 0.44, 0.51, 0.93], "900 K": [0.51, 0.52, 0.6, 0.84]}, "highest_power_factor_over_relaxation_time_1e10_W_per_m_K2_s": {"300 K": 13, "600 K": 37, "900 K": 67}, "doping_at_that_power_factor_per_cm3": {"300 K": 1e+21, "600 K": 7e+20, "900 K": 6e+20}, "seebeck_coefficient_at_that_power_factor_microvolt_per_K": {"300 K": -35, "600 K": -70, "900 K": -101}, "with_a_coefficient_of_at_least_100_microvolt_per_K": {"highest_power_factor_over_relaxation_time_1e10_W_per_m_K2_s": {"300 K": 6.6, "600 K": 27}, "doping_at_that_power_factor_per_cm3": {"300 K": 1e+19, "600 K": 2e+20}, "seebeck_coefficient_at_that_power_factor_microvolt_per_K": {"300 K": -173, "600 K": -101}}, "gap_of_these_bands_eV": 1.07}, "ground_state": {"method": "r²SCAN+rVV10", "program": "dft", "energy_above_hull_meV_per_atom": 20, "magnetic_order": "none"}, "notes_on_the_results": {"notes": ["The bands are r²SCAN's, corrected by a fit to HSE06's own levels at 36 k-points. Near the edges the fit misses a point that is left out of it by about 1 meV, on average.", "The bands have a gap of 1.07 eV, against a gap of 0.89 eV in r²SCAN with spin–orbit coupling.", "The sums count the calculated bands' states within 1.2 eV of the band edges, with BoltzTraP2's limit on the Fermi function's argument (fd._FD_XMAX) set to 60. For the second set, our script finds the mean squared velocity at each energy in bins of 0.005 meV, on up to eight randomly shifted k-meshes.", "BoltzTraP2 interpolated the bands from 572 k-points that symmetry leaves distinct, and misses further points near the edges by about 1 meV. The crystal's lattice planes lie up to 16.6 Å apart, so each k-point near a band edge was put on a line of 16 across the zone, at right angles to those planes. As a check, the sums were repeated with lines of half as many, and with a Fourier series that is smoother from one line to the next, each time with other random shifts. That changes the given tables of Seebeck coefficients and conductivities by 3% or less, with a coefficient's size taken as at least 86 μV/K and at most 500. Any that it changes by over 5%, or doesn't give, is null, as is an axis's coefficient wherever its conductivity is. So is any mass or power factor that rests on one, or itself changes by over 10%, or whose best doping isn't settled. The values along an axis are null wherever it conducts under 2% as well as the best, since the fit's errors of a few meV can exceed the bands' own dispersion along it.", "The undoped values hang on the gap, and the coefficient above all on the assumption that electrons and holes have the same relaxation time. At 900 K the two sets disagree even in its sign, so the bands alone don't settle it. At 600 and 900 K they hold only for a perfect crystal, since a real one's defects can outnumber so few carriers. At 300 K so few carriers cross the gap that they aren't given.", "The values without an axis are for grains of all orientations side by side. It can conduct under 5% as well along c as it does at best, so the coefficient there is of little use, and a few carriers of the other sign can set it.", "The highest power factor is sought among the dopings of 10¹⁷ to 10²¹ per cm³ that give the coefficient the carriers' own sign, and leave the Fermi level within 0.5 eV of the gap. At 300 and 600 K its coefficient is under 100 μV/K in size, so the carriers' own conduction of heat would leave a poor thermoelectric."]}, "run_times": {"this_property": ["r²SCAN single point, 2 runs (10 atoms): 11 s (25 k-points) and 19 s (128 k-points) on 4 vCPUs (AMD EPYC).", "r²SCAN single point with band energies, 2 runs (10 atoms, 25 k-points): 13 s (bands at 14 k-points) and 25 s (bands at 50 k-points) on 4 vCPUs (AMD EPYC).", "r²SCAN+SOC single point with band energies, 6 runs (10 atoms, 25 k-points): from 16 s (bands at 6 k-points) to 52 s (bands at 99 k-points) on 16 vCPUs, summing to 3.7 min.", "Gaussian-process model of a hybrid's correction to the bands, 3 runs: 1 s each on 4 vCPUs (Intel Xeon), summing to 3 s.", "HSE06+SOC single point with band energies, 4 runs (10 atoms, 25 k-points, light settings): from 95 s (bands at 6 k-points) to 2.6 min (bands at 9 k-points) on 32 vCPUs (Intel Xeon), summing to 7.7 min.", "r²SCAN+SOC single point with band energies, 3 runs (10 atoms, 25 k-points): from 73 s (bands at 108 k-points) to 1.7 min (bands at 109 k-points) on 16 vCPUs (Intel Xeon), summing to 4.3 min.", "BoltzTraP2, band interpolation and Boltzmann transport, 3 runs (10 atoms, 7 bands): from 15 s (368 irreducible k-points) to 21 s (572 irreducible k-points) on 4 vCPUs (Intel Xeon), summing to 51 s.", "Together these used 6.4 vCPU-hours."]}}